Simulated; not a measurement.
{"formula": "Zr6FePd2", "space_group": "P-62m", "property": "Mössbauer parameters", "of": {"nucleus": "57Fe"}, "method": {"name": "r²SCAN", "program": "dft", "known_error": "In our tests its isomer shifts missed 37 measured ones by 0.07 mm/s on average, and its splittings were typically a quarter off, but far more in FeSi, FeP and FeSe and where d orbitals are nearly degenerate."}, "notes": ["The parameters are for atoms at rest. Velocities are for the γ ray of 14.41 keV. The splitting has the sign of eQVzz, for the excited level's tabulated quadrupole moment Q of +160 mb (Stone, IAEA, INDC(NDS)-0833, 2021).", "The isomer shift is against α-iron, at room temperature, from the density at the nucleus by a straight line that is fitted to the measured shifts of 37 sites.", "The remaining notes are on the crystal's structure and ground state.", "r²SCAN puts the magnetic metals Cr, Fe and Co too low in energy beside many of their compounds, so one that has been made can seem unstable, most of all where that element is among its competing phases."], "structure": {"cell": {"a": 7.83, "c": 3.32}, "sites": [["Zr", "3f", 0.4069, 0, 0], ["Zr", "3g", 0.7584, 0, 0.5], ["Fe", "1a", 0, 0, 0], ["Pd", "2d", "1/3", "2/3", 0.5]], "relaxed_in": "r²SCAN", "starting_structure": "a calculated one from the Alexandria database"}, "values": {"sites": {"Fe": {"isomer_shift_mm_per_s": -0.57, "quadrupole_splitting_mm_per_s": 0.79, "Vzz_1e21_V_per_m2": 4.76, "asymmetry": 0, "Vzz_axis": "along c"}}}, "ground_state": {"method": "r²SCAN", "program": "dft", "energy_above_hull_meV_per_atom": 100, "magnetic_order": "none"}, "notes_on_the_results": {"notes": ["By Löwdin's projections, Fe's d orbitals hold 7.02 electrons, and dxy + dx²−y² − (dxz + dyz)/2 − dz² is −0.03, with z along the axis of Vzz. These counts move charge from anions to cations, so they compare only between sites with like neighbours, and to about 0.03 electron. A positive imbalance makes Vzz more positive, but uneven p orbitals, which aren't counted, often outweigh it."]}, "run_times": {"this_property": ["r²SCAN single point with electric field gradients (9 atoms, 3,025 k-points): 28 s on 16 vCPUs (AMD EPYC).", "r²SCAN single point with electric field gradients (9 atoms, 1,216 k-points): 41 s on 4 vCPUs (AMD EPYC).", "r²SCAN single point (9 atoms, 735 k-points): 42 s on 4 vCPUs (AMD EPYC).", "Together these used 13 vCPU-minutes."]}}